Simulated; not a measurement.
{"formula": "Sr2Fe2O5", "space_group": "Ima2", "property": "surface energy and band edges", "of": {"face": "(1 1 0)", "terminations": ["Fe, with SrO at 0.48 Å beneath it as cut", "SrO, with 2 O at 0.90 Å beneath it as cut"]}, "method": {"name": "r²SCAN+U (U = 2.5 eV on Fe) on a slab", "program": "dft"}, "notes": ["The cut breaks 17.5 Sr–O (2.51 to 2.64 Å) and 6.6 Fe–O (1.99 to 2.18 Å) bonds per nm², for the two new faces together.", "The slab's two sides differ, so its energy and stress are their means, and any pair of numbers is in the order of the terminations.", "With a U, the d or f electrons at a face may have several states, and no other was sought.", "The slab is bare and stoichiometric. A learned potential (PET-OMat) chose its cut.", "The remaining notes are on the crystal's structure and ground state.", "In our tests on oxides, the gap in r²SCAN with a U missed measured ones by 0.5 eV on average, and was about as often too wide as too narrow.", "r²SCAN+U can choose the wrong magnetic order, or give one to a crystal that really has none."], "caution": "Some of these results are doubtful; see the notes after them.", "values": {"mean_surface_energy_J_per_m2": null, "ionisation_energy_eV": null, "electron_affinity_eV": null}, "structure": {"cell": {"a": 15.473, "b": 5.708, "c": 5.543}, "sites": [["Sr", "8c", 0.1087, 0.017, 0], ["Fe", "4a", 0, 0, 0.4953], ["Fe", "4b", 0.25, 0.5683, 0.0356], ["O", "4b", 0.25, 0.6408, 0.3698], ["O", "8c", 0.0086, 0.7474, 0.2468], ["O", "8c", 0.1397, 0.0514, 0.4808]], "relaxed_in": "r²SCAN+U (U = 2.5 eV on Fe)", "starting_structure": "a calculated one from the Materials Project", "slab": {"atoms": 108, "thickness_A": 16.1, "surface_cell": {"a": 5.54, "b": 16.49, "gamma": 90.0}}}, "ground_state": {"method": "r²SCAN+U", "program": "dft", "energy_above_hull_meV_per_atom": 0, "magnetic_order": "antiferromagnetic"}, "notes_on_the_results": {"notes": ["As cut, the slab has an electric field inside, from a polar cut or from charge that passes between its sides, and it wasn't relaxed. Another termination of this face needn't have one. Such a field tilts a slab's levels, and makes its energy depend on its thickness. So its figures are unreliable, and none is given as a value."], "on_the_method": {"known_error": "None applies, since it gives no value."}}, "run_times": {"this_property": ["The learned potential PET-OMat, first guess at the structure, which DFT may not use (36 atoms): 13 s on 4 vCPUs (AMD EPYC).", "The learned potential PET-OMat, screening and relaxations of candidate slabs, 5 runs: from 1.9 min (at most 96 atoms, 1 face) to 9.8 min (at most 200 atoms, 7 faces) on 16 vCPUs (AMD EPYC), summing to 19 min.", "r²SCAN+U single point, 22 runs (spin-polarised): from 27 s (36 atoms, 32 k-points) to 35 min (108 atoms, 40 k-points, cell with vacuum) on 16 vCPUs, summing to 2.9 h.", "r²SCAN+U single point, 2 runs (108 atoms, 40 k-points, spin-polarised, cell with vacuum): 25 to 34 min each on 32 vCPUs (AMD EPYC).", "r²SCAN+U relaxation in a fixed cell, 8 runs (spin-polarised, cell with vacuum): from 73 s (72 atoms, 3 k-points, 6 steps) to 30 min (108 atoms, 8 k-points, 11 steps) on 16 vCPUs (AMD EPYC), summing to 70 min.", "HSE06 single point with band energies (36 atoms, 18 k-points, bands at 3 k-points, spin-polarised): 85 s on 32 vCPUs (AMD EPYC).", "r²SCAN+U single point with band energies, 2 runs (spin-polarised): 22 s (36 atoms, 18 k-points, bands at 1 k-point) and 13 min (108 atoms, 8 k-points, bands at 22 k-points, cell with vacuum) on 16 vCPUs (AMD EPYC).", "HSE06 single point, 2 runs (72 atoms, spin-polarised, cell with vacuum): 5.7 min (3 k-points) and 26 min (8 k-points) on 16 vCPUs (AMD EPYC).", "HSE06 single point (36 atoms, 16 k-points, spin-polarised, cell with vacuum): 2.7 h on 16 vCPUs (AMD EPYC).", "Together these used 158 vCPU-hours.", "These runs were for 5 cuts of its faces together."]}}